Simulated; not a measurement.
{"formula": "Cu2ZnSiTe2S2", "space_group": "C2", "property": "point defect", "of": {"defect": "Si vacancy"}, "method": {"name": "r²SCAN supercell at one k-point, searched from several starting structures in PBEsol, corrected for its size, and set against HSE06's band edges", "program": "VASP 6.6.1, with our DFT code for the band edges and the permittivity, and pydefect 0.10.1 for the correction"}, "notes": ["Charges from +2 to −4 were calculated, in a supercell of 48 atoms whose images lie 10.5 Å apart. There, at one mean-value k-point, away from Γ, VASP relaxed 47 defect structures with PBEsol, and then, with r²SCAN, the best at each charge that the defect held. A relaxation stops, often at its first step in the second functional, once it is predicted to gain under 4 meV more in the first or 8 meV in the second, and that gain is counted. One that runs out of steps may have up to 50 meV left. The size correction (after Kumagai and Oba) uses a static permittivity of 10.8 to 11.4 by axis.", "The remaining notes are on the crystal's structure and ground state.", "r²SCAN puts Cu's and Ag's filled d levels too high, so such a compound's gap is typically 0.6 to 1.1 eV too narrow, and can close."], "caution": "Some of these results are doubtful; see the notes after them.", "structure": {"cell": {"a": 12.405, "b": 5.602, "c": 5.575, "beta": 115.35}, "sites": [["Cu", "4c", 0.2496, 0, 0.3062], ["Zn", "2a", 0, 0.4745, 0], ["Si", "2b", 0, 0.0402, 0.5], ["Te", "4c", 0.1335, 0.7689, 0.871], ["S", "4c", 0.1192, 0.245, 0.383]], "relaxed_in": "r²SCAN", "starting_structure": "a calculated one from the Open Quantum Materials Database"}, "values": {"host_band_gap_eV": 1.78, "stable_charges": null, "transition_levels": [{"charges": "+2/+1", "above_valence_band_eV": 0.49, "below_conduction_band_eV": 1.29}, {"charges": "+1/0", "above_valence_band_eV": null, "below_conduction_band_eV": null}, {"charges": "0/-1", "above_valence_band_eV": null, "below_conduction_band_eV": null}, {"charges": "-1/-2", "above_valence_band_eV": 0.6, "below_conduction_band_eV": 1.18}, {"charges": "-2/-3", "above_valence_band_eV": 1.56, "below_conduction_band_eV": 0.22}], "formation_energy_with_fermi_level_at_valence_band_top_eV": {"+2": 1.99, "+1": 2.47, "0": null, "-1": 3.5, "-2": 4.1, "-3": 5.65, "-4": 7.55}, "formation_energy_with_fermi_level_in_mid_gap_eV": 2.32, "growth_for_these_energies": {"favours_the_defect": "most", "chemical_potentials_from_elements_at_0_K_eV": {"Si": -0.18}, "in_equilibrium_with": ["the phases into which the crystal would decompose, in its place", "solid Cu₄Si from our own calculations", "solid SiS₂ from the Materials Project", "solid ZnTe from the Materials Project", "solid Cu₃SiTe₄ from Alexandria", "solid Cu₂ZnSiS₄ from the Materials Project"]}, "unpaired_electrons": {"+2": 0, "+1": 1, "0": 0, "-1": 3, "-2": 2, "-3": 1}}, "ground_state": {"method": "r²SCAN", "program": "our DFT code", "energy_above_hull_meV_per_atom": 54, "magnetic_order": "none"}, "notes_on_the_results": {"notes": ["Aligned by the mean electrostatic potential, HSE06's valence-band top lies 0.55 eV below r²SCAN's, and its conduction-band bottom 0.12 eV above r²SCAN's, whose gap is 1.11 eV with the supercell's settings. These values leave out spin–orbit coupling, which narrows the ground state's gap by 0.07 eV. Unless it is said below, a deep level stays put while those edges move, so its depth changes by that edge's shift.", "At a charge of −1 the hole has a wide orbital made of the band's own states, so that hole's energy is counted from the valence-band top, and moves with it from r²SCAN to HSE06.", "At a charge of −3, with one unpaired electron and 34% of the atoms' spin on two Te, its 2 nearest S (at first 2.18 Å away) move about 0.1 Å outwards, and its 2 nearest Te (at first 2.53 Å away) move about 0.15 Å inwards. At a charge of −2, with two unpaired electrons and 41% of the atoms' spin on two Te and two Cu, its 2 nearest S (at first 2.18 Å away) move about 0.05 Å outwards, and its 2 nearest Te (at first 2.53 Å away) move about 0.15 Å inwards. At a charge of −1, with three unpaired electrons, its 2 nearest S (at first 2.18 Å away) move about 0.1 Å outwards, and its 2 nearest Te (at first 2.53 Å away) move about 0.15 Å inwards. At a charge of +1, with one unpaired electron and 64% of the atoms' spin on one Te and two S, one Te atom nearby moves 2.5 Å, into the empty site, and then has 2 S at 2.56 to 2.64 Å and 1 Te at 2.84 Å. At a charge of +2, one Te atom nearby moves 2.2 Å, into the empty site, and then has 2 S at 2.49 to 2.54 Å and 1 Te at 2.85 Å.", "These energies put the crystal 54 meV per atom above its competing phases of other formulas, so it is taken as level with them, which narrows the chemical potentials' range or fixes them.", "The following capture's numbers are only for information, and aren't settled, since the energy of one of its two charges isn't. At a charge of +1 the defect can capture an electron from the conduction-band bottom, which frees 0.93 eV. The atoms then rearrange, by 25.6 amu^½ Å in mass-weighted distance, and give 1.49 eV to phonons, which is more than that, so it gives off no light. Of that relaxation, 0.04 eV is the correction for the cell's size, mostly for the ions' polarisation beyond it. The motion and its forces are only those within the cell. An atom moves by 1.5 Å or more, so that distance is too long if a like site lies nearer. By the forces that set off that motion, the phonons' mean energy is 8 meV, and so the Huang–Rhys factor is 186. The two states' parabolas cross 0.05 eV up, which is the classical barrier to capture without light. Any error in HSE06's gap passes into these energies. This capture is at the level (+1/0), 0.85 eV above the valence-band top and 0.93 eV below the conduction-band bottom. That isn't among the levels above, since the state at a charge of 0 misses being stable by 0.34 eV where it comes nearest. In that state, its 2 nearest S (at first 2.18 Å away) move about 0.2 Å outwards, and its 2 nearest Te (at first 2.53 Å away) move about 0.5 Å inwards, and two Te have formed a bond of 2.96 Å.", "At a charge of −2 or above, the vacancy's holes can bond the anions around it in many ways. So further starting structures brought those anions together, or moved one towards the empty site. The most promising new structures, if any, were also relaxed in r²SCAN, and count where it finds them clearly lower. A still lower one isn't ruled out. That near the conduction-band bottom, and at so high a charge, (−2/−3) may not lie in the gap at all, given the error of the correction for the cell's size.", "The closed shell at a charge of 0 came out unstable beside a stable open one, from whose structure it wasn't started. So a lower form or spin of it may have been missed, and its energy and levels aren't settled. The closed shell at a charge of −4 didn't come out stable, but may be, since in r²SCAN the size correction and the valence-band top's move to HSE06's come to over two thirds of its level's height.", "These numbers aren't settled, and are only for information. The charges that came out stable are +2, +1, −1, −2 and −3. With the Fermi level at the valence-band top, the formation energy came out at 3.32 eV at a charge of 0. Counted from the valence-band top, the runs put the level (+1/−1) at 0.51 eV.", "No growth is in equilibrium with so unstable a crystal. Its own atoms' chemical potentials are on average 0.05 eV higher than those that are used, and one element's may be many times that, which would shift the formation energies, but not the levels.", "The size correction reaches 3.6 eV, so the energy at a charge of −3 and −4 is less sure. The level (+2/+1) lies inside r²SCAN's own valence band, and would leave the gap if it moved with that edge to HSE06's. Each charge's spin was chosen at a k-point that splits degenerate levels, and in PBEsol unless another came close there, so a higher one may be the true one. At a charge of +1 and +2 it has in effect become Te on Si's site beside a vacancy of Te. No barrier to that change was calculated, so a plain vacancy may persist, with other levels. Only the nearest neighbours are listed, so longer bonds may be left out."], "on_the_method": {"known_error": "This sort of defect wasn't checked systematically, but donors' levels deeper than 0.1 eV were 0.4 eV from measured ones on average, and anion vacancies' 0.6 eV; formation energies were 0.5 eV off for Schottky and Frenkel pairs, nearly all in halides, and a like calculation of neutral oxygen vacancies was 0.8 eV off."}}, "run_times": {"this_property": ["Our DFT code, r²SCAN single point (8 atoms, 48 k-points): 9 s on 4 vCPUs (Intel Xeon 6975P-C).", "Our DFT code, HSE06 single point with band energies (8 atoms, 100 k-points, bands at 3 k-points): 2.0 min on 16 vCPUs (AMD EPYC).", "Our DFT code, r²SCAN single point with band energies (8 atoms, 135 k-points, bands at 4 k-points): 13 s on 4 vCPUs (AMD EPYC).", "Our DFT code, r²SCAN DFPT Γ-point phonons, permittivity and Born charges with their ground state (8 atoms, 128 k-points, further k-points of its own for the field's response): 2.9 min on 4 vCPUs (AMD EPYC 9R45).", "pydefect, finite-size charge corrections, 47 runs: 2 to 5 s each on 4 vCPUs, summing to 2.0 min.", "Its runs, timed or not, include those on the perfect crystal, and any on an element, but not those behind its hull of competing phases."]}}